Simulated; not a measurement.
{"formula": "Y4AsPTe2", "space_group": "P2/m", "property": "Bader charges", "method": {"name": "r²SCAN+rVV10, with Bader's analysis of the density", "program": "our DFT code", "known_error": "In our tests on over 100 crystals, our DFT code's and VASP's mean charges of an element differed by 0.01 e in the median, and by about 0.3 e at most, in perchlorates, where our DFT code's match a calculation with all the electrons."}, "notes": ["A Bader charge is not an oxidation state: in a salt it's usually smaller, and in an alloy it also counts how the atoms share the space.", "Our own script averages the atoms' charges, and gives any maximum of the density on a bond between two like atoms of a non-metal or metalloid to those atoms.", "Electrons between the atoms, as in an electride, count as an atom's unless the density has a maximum there.", "The values leave out spin–orbit coupling."], "values": {"mean_charges_e": {"Y": 1.74, "As": -2.0, "P": -2.11, "Te": -1.43}, "mean_basin_volumes_Å3": {"Y": 16.1, "As": 33.6, "P": 32.0, "Te": 39.6}}, "structure": {"cell": {"a": 7.185, "b": 4.147, "c": 7.424, "beta": 108.87}, "sites": [["Y", "2m", 0.2675, 0, 0.7869], ["Y", "2n", 0.2438, 0.5, 0.2155], ["As", "1a", 0, 0, 0], ["P", "1e", 0.5, 0.5, 0], ["Te", "1f", 0, 0.5, 0.5], ["Te", "1g", 0.5, 0, 0.5]], "relaxed_in": "r²SCAN+rVV10", "starting_structure": "a calculated one from the Alexandria database"}, "ground_state": {"method": "r²SCAN+rVV10", "program": "our DFT code", "energy_above_hull_meV_per_atom": 15, "magnetic_order": "none"}, "run_times": {"this_property": ["Our DFT code, r²SCAN+rVV10 single point with Bader charges (8 atoms, 420 k-points): 12 s on 16 vCPUs (AMD EPYC)."]}}